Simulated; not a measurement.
{"formula": "Zr3Co8Al", "space_group": "P3m1", "property": "relaxed structure and formation energy", "method": {"name": "r²SCAN", "program": "dft", "known_error": "On magnetic metals in our tests, it missed measured formation enthalpies by 0.08 eV per atom and volumes by 2% on average. Its competing phases and elements may have used any of our builds. Put on one zero, their energies agreed within 0.13 meV per atom in nine of ten, but about one magnetic run in fifty ended in another state."}, "notes": ["A learned potential took the relaxation's first steps, and DFT finished it. No distortion of lower symmetry was looked for, except any that an order of spins or orbitals brings, so the crystal may be unstable against one.", "The hull is built from a list of measured and predicted phases of these elements, in the same method. Most of those were relaxed by a learned potential and then loosely by DFT, which in a few left the potential's cell as it was.", "In our tests the cohesive energies of 22 transition metals missed by 0.4 eV per atom on average, and a compound carries its elements' errors in proportion.", "The states at the Fermi level are averaged over about 0.1 eV.", "A label such as Zr1 counts that element's sites, in the structure's order.", "The formation energy is relative to ω-Zr (lower in r²SCAN than its usual form), ferromagnetic fcc Co (lower in r²SCAN than its usual form) and fcc Al.", "r²SCAN puts the magnetic metals Cr, Fe and Co too low in energy beside many of their compounds, so one that has been made can seem unstable, most of all where that element is among its competing phases. In our tests, the formation energies of CoSb, Co₂P, Zr₂Co, HfCo₂, FeGe, FeSi and Cr₃Si lay about 0.1 to 0.2 eV per atom above measured ones, but those of Pt's alloys with Cr or Fe (CrPt₃, FePt, FePt₃ and Fe₃Pt) lay about as far below.", "r²SCAN can give a metal moments that are too large, or that the real one lacks, and can choose the wrong order."], "caution": "Some of these results are doubtful; see the notes after them.", "values": {"formation_energy_eV_per_atom": -0.237, "energy_above_hull_meV_per_atom": 76, "cohesive_energy_eV_per_atom": 5.11, "band_gap_eV": 0.0, "states_at_fermi_level_per_eV_per_atom": 0.78, "unenhanced_sommerfeld_coefficient_mJ_per_K2_per_mol_of_atoms": 1.83, "density_g_per_cm3": 7.89, "volume_Å3_per_atom": 13.54, "magnetic_order": "antiferromagnetic", "kind_of_order_is_decided_in_this_method": false, "net_moment_μB_per_formula_unit": 0.0, "dimensions_of_bonding": 3, "is_polar": true, "nearest_neighbours_Å": {"Co–Co": 2.38, "Zr–Co": 2.78, "Co–Al": 2.81}, "neighbours": {"Zr1": "12 Co (3 at 2.81, 3 at 2.82 and 6 at 2.85 Å), 3 Al at 2.93 Å and 1 Zr at 3.08 Å", "Zr2": "12 Co (3 at 2.82, 6 at 2.86 and 3 at 2.92 Å) and 4 Zr (3 at 3.02 and 1 at 3.08 Å)", "Zr3": "12 Co (6 at 2.78, 3 at 2.86 and 3 at 3.05 Å), 1 Al at 2.93 Å and 3 Zr at 3.02 Å", "Co1": "6 Co (3 at 2.47 and 3 at 2.52 Å) and 6 Zr (3 at 2.82 and 3 at 2.86 Å) [icosahedron]", "Co2": "6 Co (3 at 2.42 and 3 at 2.46 Å), 3 Al at 2.81 Å and 3 Zr at 2.82 Å [icosahedron]", "Co3": "6 Co at 2.38 to 2.47 Å, 1 Al at 2.82 Å and 5 Zr (2 at 2.85, 2 at 2.86 and 1 at 3.05 Å) [icosahedron]", "Co4": "6 Co at 2.38 to 2.52 Å, 4 Zr (2 at 2.78, 1 at 2.81 and 1 at 2.92 Å) and 2 Al at 2.85 Å [icosahedron]", "Al": "12 Co (3 at 2.81, 3 at 2.82 and 6 at 2.85 Å) and 4 Zr at 2.93 Å"}, "lowest_mixture_of_other_formulas": [{"formula": "Zr6Co23", "space_group": "Fm-3m", "share_of_atoms": 0.569, "formation_energy_eV_per_atom": -0.195, "structure_is_from": "the Materials Project"}, {"formula": "Co2ZrAl", "space_group": "Fm-3m", "share_of_atoms": 0.333, "formation_energy_eV_per_atom": -0.513, "structure_is_from": "the Materials Project"}, {"formula": "ZrCo", "space_group": "Pm-3m", "share_of_atoms": 0.098, "formation_energy_eV_per_atom": -0.318, "structure_is_from": "the Materials Project"}], "energy_above_that_mixture_meV_per_atom": 76}, "structure": {"cell": {"a": 4.809, "c": 8.113}, "sites": [["Zr", "1a", 0, 0, 0], ["Zr", "1a", 0, 0, 0.3802], ["Zr", "1b", "1/3", "2/3", 0.5253], ["Co", "1c", "2/3", "1/3", 0.4404], ["Co", "1c", "2/3", "1/3", 0.9409], ["Co", "3d", 0.4981, 0.5019, 0.1896], ["Co", "3d", 0.8352, 0.1648, 0.6981], ["Al", "1b", "1/3", "2/3", 0.8861]], "relaxed_in": "r²SCAN", "before_relaxation": {"source": "a guess, made by putting other elements into another crystal's structure, and relaxing or resizing it with learned potentials", "space_group": "P3m1", "cell": {"a": 4.85, "c": 7.955}, "sites": [["Zr", "1a", 0, 0, 0], ["Zr", "1a", 0, 0, 0.382], ["Zr", "1b", "1/3", "2/3", 0.5285], ["Co", "1c", "2/3", "1/3", 0.4431], ["Co", "1c", "2/3", "1/3", 0.9495], ["Co", "3d", 0.4956, 0.5044, 0.1941], ["Co", "3d", 0.8347, 0.1653, 0.7012], ["Al", "1b", "1/3", "2/3", 0.8944]]}}, "notes_on_the_results": {"notes": ["Another structure of this formula, one from the Materials Project in space group R3m, lies 11 meV per atom below the crystal. That structure has a formation energy of −0.249 eV per atom and 13.5 Å³ per atom, and is listed with 12 atoms in its primitive cell. On its own mesh of k-points, that structure's gap is zero in r²SCAN.", "The relaxed crystal is itself among the listed phases, one built by analogy with a form of Zr₃Mn₈Al.", "The magnetic order is undecided, since the lowest states are too close to rank with confidence."]}, "run_times": {"relaxation_and_ground_state": ["The learned potential PET-OMat, first guess at the structure, which DFT may not use (12 atoms): 9 s on 4 vCPUs (AMD EPYC).", "r²SCAN single point, 2 runs (12 atoms, spin-polarised): 51 s (75 k-points) and 1.7 min (320 k-points, light settings) on 4 vCPUs (AMD EPYC).", "r²SCAN single point, 2 runs (12 atoms, 320 k-points, spin-polarised, light settings): 91 to 97 s each on 16 vCPUs (AMD EPYC).", "r²SCAN relaxation, 4 runs (spin-polarised): from 20 s (12 atoms, 288 k-points, 5 steps) to 1.7 min (24 atoms, 128 k-points, 7 steps) on 16 vCPUs (AMD EPYC), summing to 3.5 min.", "r²SCAN single point, 7 runs (12 atoms, 320 k-points, light settings): from 15 s to 61 s (spin-polarised) on 4 vCPUs (AMD EPYC), summing to 4.5 min.", "r²SCAN single point, 15 runs (spin-polarised): from 13 s (12 atoms, 384 k-points, light settings) to 68 s (24 atoms, 192 k-points, light settings) on 16 vCPUs (AMD EPYC), summing to 8.2 min.", "r²SCAN single point, with its SCF unconverged, 2 runs (12 atoms, 320 k-points, spin-polarised, light settings): 7.1 to 7.3 min each on 4 vCPUs (AMD EPYC).", "r²SCAN single point with band energies (24 atoms, 400 k-points, bands at 95 k-points, spin-polarised): 89 s on 16 vCPUs (AMD EPYC).", "Together these used 5.8 vCPU-hours."]}}